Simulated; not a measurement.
{"formula": "ScAg2Ga2", "space_group": "R-3m", "property": "electric field gradients and quadrupole couplings", "method": {"name": "r²SCAN", "program": "dft", "known_error": "In our tests on 74 crystals, 83 quadrupole couplings of various elements lay typically 10% from the measured ones, and within 25% four times in five, though small ones can be far off."}, "notes": ["The gradients are for atoms at rest. Vzz is the tensor's principal value of largest size. A coupling is the size of eQVzz/h, for the isotope's tabulated quadrupole moment Q (Stone, IAEA, INDC(NDS)-0833, 2021)."], "caution": "Some of these results are doubtful; see the notes after them.", "values": {"sites": {"Sc": {"Vzz_1e21_V_per_m2": 0.01}, "Ag": {"Vzz_1e21_V_per_m2": 2.24, "asymmetry": 0.0}, "Ga": {"Vzz_1e21_V_per_m2": 6.39, "asymmetry": 0.0, "Vzz_axis": "along c (towards a neighbouring Ga)", "isotope": "69Ga", "quadrupole_coupling_size_MHz": 26.4, "highest_NQR_line_MHz": 13.2}}}, "structure": {"cell": {"a": 4.438, "c": 15.605}, "sites": [["Sc", "3a", 0, 0, 0], ["Ag", "6c", 0, 0, 0.2103], ["Ga", "6c", 0, 0, 0.4122]], "relaxed_in": "r²SCAN", "starting_structure": "a calculated one from the Alexandria database"}, "ground_state": {"method": "r²SCAN", "program": "dft", "energy_above_hull_meV_per_atom": 132, "magnetic_order": "none"}, "notes_on_the_results": {"notes": ["By Löwdin's projections, Ga's p orbital along the axis of Vzz holds 0.73 electrons, and the two across it 0.91 each on average. These counts move charge from anions to cations, so they compare only between sites with like neighbours, and to about 0.03 electron. In our tests an imbalance of under 0.2 electron followed the gradient poorly.", "At Sc and Ag, a coarser mesh of k-points may change the gradient by up to a quarter, or by 0.04 × 10²¹ V/m² where it is small.", "At Sc the asymmetry comes out as 0.00, and 45Sc's coupling and highest NQR line as 0.051 and 0.011 MHz. Only Vzz is given as a value, and it shows only that the gradient is near zero, since in a metal so small a one may be mostly the k-mesh's noise."]}, "run_times": {"this_property": ["r²SCAN single point with electric field gradients (5 atoms, 5,324 k-points): 6 s on 16 vCPUs (AMD EPYC).", "r²SCAN single point with electric field gradients (5 atoms, 1,960 k-points): 26 s on 4 vCPUs (Intel Xeon).", "r²SCAN single point (5 atoms, 11×11×11 k-mesh): 25 s on 4 vCPUs (Intel Xeon).", "Together these used 5.0 vCPU-minutes."]}}